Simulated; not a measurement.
{"material": "P6₃/mmc Zr(10-11) on P4₂/nmc Nb₄O₅(201)", "family": "joints between two conductors", "design": {"substrate": "Nb4O5", "film": "Zr", "fit": 1}, "method": "One abrupt interface between two stoichiometric slabs in vacuum, at 0 K, with the film strained to the substrate. Indices are on the axes of each space group's standard setting. Each crystal was relaxed beforehand in r²SCAN+rVV10 in VASP. The learned potential PET-MAD ranked its faces and endings, and with D3 chose the arrangement, and but for magnetic metals and some other magnets set the film's thinning and inner displacements and each slab's far face, which DFT holds as they are. r²SCAN+rVV10 in our DFT code (PAW, 480 eV, dipole correction) relaxed up to 6 Å on each side of the interface, and the same atoms of each slab alone, for up to three pairs of endings. The values are those of the pair with the highest work of separation less the cost of its two cuts, which is the potential's less what the bare slabs gain in DFT.", "check_against_measurements": {"summary": "The works were compared with published values for 30 pairs. The 6 pairs of solid elements, whose values rest on estimated surface energies, were 0.27 J/m² off (root mean square), but the 24 of a metal on a carbide, nitride or boride, mostly measured as liquid drops and then raised by 28% (the median by which the solid metals' calculated surface energies exceed their liquids' measured surface tensions), were 1.3 J/m² too high on average, and their differences hardly beat predicting none (1.15 against 1.26 J/m²). The work functions of 41 faces, nearly all of elements, were 0.31 eV off, and 0.11 eV too low on average. Works between other compounds, and the distance, are unchecked. About a fifth of the library was added after this comparison: most of its magnets, ordered alloys and semimetals, every crystal of over 24 atoms, and those with Pr, Nd or a noble gas.", "properties": {"work of separation": {"bar": "missed, with an error in a change of 1.18 J/m², against a bar of 0.45 and 1.44 for predicting no change", "least_change_taken_as_resolved": "1.45 J/m²"}, "contact potential": {"bar": "missed, with an error in a change of 0.41 eV, against a bar of 0.30 and 0.82 for predicting no change", "least_change_taken_as_resolved": "0.45 eV"}}}, "warnings": ["Nothing tests how far the two crystals would react in time, or whether this interface could be grown. Other faces, endings or oxygen contents can give very different values."], "caution": "Some of these results are doubtful; see the notes after them.", "substrate": {"formula": "Nb4O5", "space_group": "P4_2/nmc", "lattice_lengths_A": [6.645, 6.645, 4.8], "face": "(201)", "cells_in_the_ending": 1, "outer_planes_before_relaxing": "O₃, NbO₂ at 0.4 Å, Nb₆ at 0.9 Å, NbO₂ at 1.3 Å", "on_the_relaxed_bare_face": "each element's outermost atom lies at a depth of 0.0 Å for O and 0.9 Å for Nb", "bare_work_function_eV": 3.67}, "film": {"formula": "Zr", "space_group": "P6_3/mmc", "lattice_lengths_A": [3.236, 3.236, 5.14], "face": "(10-11)", "cells_in_the_ending": 1, "outer_planes_before_relaxing": "Zr, Zr at 0.4 Å, Zr at 2.5 Å, Zr at 2.9 Å", "note": "The lattice lengths are the unstrained crystal's, and the bare levels the strained film's.", "bare_work_function_eV": 3.76}, "fit": "4 cells of Zr(10-11) on 1 of Nb₄O₅(201), with [1-210] along [010], in 77.6 Å² and 130 atoms; the film is strained by +2.7% and −0.3% in the plane and −1.1% along its normal", "values": {"work_of_separation_J_per_m2": 3.09, "shortest_distance_across_A": 2.03, "contact_potential_eV": 0.09}, "standard_errors": {}, "definitions": {"work_of_separation_J_per_m2": "The energy to part the interface into two relaxed slabs, with the film still strained.", "shortest_distance_across_A": "The shortest distance between an atom of the substrate and one of the film.", "contact_potential_eV": "The film's work function less the substrate's, on the bare faces that join."}, "search": ["the learned potential PET-MAD, with D3's dispersion, relaxed 32 placings, and has a work of separation of 3.35 J/m² for this one", "Nb₄O₅ ends, before relaxing and in one cell of its face, in O₃, NbO₂ at 0.4 Å, Nb₆ at 0.9 Å, NbO₂ at 1.3 Å", "Zr ends, before relaxing and in one cell of its face, in Zr, Zr at 0.4 Å, Zr at 2.5 Å, Zr at 2.9 Å"], "other_endings": [], "bonding": "shortest distance across 2.03 Å (Zr–O, the film's atom first); contacts within 1.17 times their covalent radii and 0.7 Å of both atoms' shortest: Zr–O 9.0 per nm² at 2.03–2.16 Å, Zr–Nb 7.7 per nm² at 3.02–3.87 Å", "structure": {"cell_A": [[6.645, 0.0, 0.0], [0.0, 11.676, 0.0], [0.0, 0.0, 38.4]], "symbols": "O O O O O Nb Nb Nb Nb Nb Nb Nb Nb O O O O O O O O O O Nb Nb Nb Nb Nb Nb Nb Nb O O O O O O O O O O Nb Nb Nb Nb Nb Nb Nb Nb O O O O O O O O O O Nb Nb Nb Nb Nb Nb Nb Nb O O O O O O O O O O Nb Nb Nb Nb Nb Nb Nb Nb O O O O O Zr Zr Zr Zr Zr Zr Zr Zr Zr Zr Zr Zr Zr Zr Zr Zr Zr Zr Zr Zr Zr Zr Zr Zr Zr Zr Zr Zr Zr Zr Zr Zr Zr Zr Zr Zr Zr Zr Zr Zr", "substrate_atoms": 90, "positions_from_the_learned_potential_A": [[5.05, 9.02, 6.94], [1.61, 9.02, 6.95], [0.01, 5.99, 7.24], [5.22, 3.36, 7.25], [1.43, 3.36, 7.25], [3.33, 8.09, 7.47], [0.01, 1.93, 7.86], [1.88, 5.28, 7.76], [4.78, 5.27, 7.75], [1.32, 10.72, 8.07], [5.33, 10.73, 8.08], [3.33, 2.69, 7.95], [0.0, 8.1, 8.13], [4.74, 1.1, 8.25], [1.91, 1.1, 8.25], [3.33, 9.9, 8.59], [4.73, 7.25, 8.72], [1.92, 7.26, 8.72], [5.21, 4.96, 9.68], [1.44, 4.96, 9.67], [0.01, 2.19, 9.75], [5.21, 11.07, 10.13], [1.44, 11.07, 10.12], [3.33, 4.08, 10.18], [0.0, 9.58, 10.42], [2.02, 1.34, 10.45], [4.64, 1.33, 10.45], [1.36, 6.84, 10.68], [5.29, 6.84, 10.68], [3.32, 10.25, 10.74], [0.0, 4.11, 10.98], [4.76, 8.8, 11.05], [1.89, 8.8, 11.05], [3.32, 6.02, 11.25], [4.76, 3.23, 11.42], [1.89, 3.23, 11.43], [5.23, 0.97, 12.41], [1.42, 0.97, 12.41], [0.0, 9.87, 12.61], [5.23, 7.09, 12.81], [1.42, 7.09, 12.81], [3.32, 0.13, 12.92], [0.0, 5.61, 13.17], [1.96, 9.06, 13.17], [4.68, 9.06, 13.17], [1.36, 2.87, 13.42], [5.29, 2.87, 13.42], [3.32, 6.31, 13.42], [0.0, 0.12, 13.67], [4.74, 4.84, 13.78], [1.9, 4.84, 13.78], [3.32, 2.06, 13.98], [4.74, 10.95, 14.18], [1.9, 10.95, 14.18], [5.21, 8.69, 15.14], [1.42, 8.69, 15.14], [0.0, 5.91, 15.34], [5.21, 3.12, 15.54], [1.42, 3.12, 15.54], [3.32, 7.84, 15.66], [6.64, 1.65, 15.91], [1.97, 5.11, 15.9], [4.68, 5.09, 15.89], [1.34, 10.59, 16.14], [5.28, 10.58, 16.14], [3.31, 2.34, 16.19], [0.01, 7.84, 16.37], [4.74, 0.86, 16.52], [1.89, 0.85, 16.54], [3.3, 9.72, 16.79], [4.78, 6.97, 16.86], [1.89, 6.98, 16.92], [5.2, 4.67, 17.89], [1.44, 4.71, 17.91], [0.0, 1.99, 18.02], [5.2, 10.78, 18.25], [1.37, 10.8, 18.29], [3.32, 3.82, 18.3], [6.6, 9.31, 18.62], [1.98, 1.06, 18.71], [4.69, 1.04, 18.7], [1.24, 6.56, 18.89], [5.27, 6.56, 18.82], [3.26, 10.07, 18.91], [0.03, 3.8, 19.12], [4.69, 8.53, 19.21], [1.83, 8.51, 19.3], [4.66, 6.45, 20.78], [4.76, 2.94, 19.59], [1.91, 2.93, 19.61], [4.25, 5.37, 31.46], [4.24, 2.11, 31.0], [2.6, 4.17, 29.21], [2.59, 0.96, 28.67], [4.25, 2.84, 26.72], [2.59, 5.51, 26.27], [2.81, 1.5, 24.25], [4.48, 4.24, 23.94], [2.94, 5.74, 21.7], [1.53, 2.6, 21.6], [5.91, 11.2, 31.46], [5.91, 7.95, 31.0], [4.26, 10.01, 29.21], [4.25, 6.8, 28.67], [5.91, 8.68, 26.72], [4.25, 11.35, 26.27], [4.03, 7.39, 24.29], [5.64, 10.1, 23.83], [3.56, 11.54, 21.46], [4.9, 8.56, 21.3], [0.93, 5.37, 31.46], [0.92, 2.11, 31.0], [5.92, 4.17, 29.21], [5.91, 0.96, 28.67], [0.93, 2.84, 26.72], [5.92, 5.51, 26.27], [6.13, 1.45, 24.21], [1.15, 4.22, 24.01], [6.41, 5.58, 21.54], [5.1, 2.52, 21.55], [2.59, 11.2, 31.46], [2.58, 7.95, 31.0], [0.94, 10.01, 29.21], [0.93, 6.8, 28.67], [2.59, 8.68, 26.72], [0.93, 11.35, 26.27], [0.74, 7.34, 24.19], [2.28, 10.12, 23.84], [0.27, 11.45, 21.41], [1.54, 8.52, 21.37]], "relaxed_positions_A": [[5.05, 9.02, 6.94], [1.61, 9.02, 6.95], [0.01, 5.99, 7.24], [5.22, 3.36, 7.25], [1.43, 3.36, 7.25], [3.33, 8.09, 7.47], [0.01, 1.93, 7.86], [1.88, 5.28, 7.76], [4.78, 5.27, 7.75], [1.32, 10.72, 8.07], [5.33, 10.73, 8.08], [3.33, 2.69, 7.95], [0.0, 8.1, 8.13], [4.74, 1.1, 8.25], [1.91, 1.1, 8.25], [3.33, 9.9, 8.59], [4.73, 7.25, 8.72], [1.92, 7.26, 8.72], [5.21, 4.96, 9.68], [1.44, 4.96, 9.67], [0.01, 2.19, 9.75], [5.21, 11.07, 10.13], [1.44, 11.07, 10.12], [3.33, 4.08, 10.18], [0.0, 9.58, 10.42], [2.02, 1.34, 10.45], [4.64, 1.33, 10.45], [1.36, 6.84, 10.68], [5.29, 6.84, 10.68], [3.32, 10.25, 10.74], [0.0, 4.11, 10.98], [4.76, 8.8, 11.05], [1.89, 8.8, 11.05], [3.32, 6.02, 11.25], [4.76, 3.23, 11.42], [1.89, 3.23, 11.43], [5.23, 0.97, 12.41], [1.42, 0.97, 12.41], [0.0, 9.87, 12.61], [5.23, 7.09, 12.81], [1.42, 7.09, 12.81], [3.32, 0.13, 12.92], [0.0, 5.61, 13.17], [1.96, 9.06, 13.17], [4.68, 9.06, 13.17], [1.36, 2.87, 13.42], [5.29, 2.87, 13.42], [3.32, 6.31, 13.42], [0.0, 0.12, 13.67], [4.74, 4.84, 13.78], [1.9, 4.84, 13.78], [3.32, 2.06, 13.98], [4.74, 10.95, 14.18], [1.9, 10.95, 14.18], [5.23, 8.69, 15.14], [1.43, 8.7, 15.15], [0.01, 5.92, 15.36], [5.23, 3.13, 15.54], [1.41, 3.13, 15.55], [3.32, 7.84, 15.66], [6.65, 1.66, 15.92], [1.97, 5.11, 15.91], [4.68, 5.1, 15.89], [1.35, 10.6, 16.14], [5.29, 10.59, 16.13], [3.32, 2.37, 16.17], [0.01, 7.86, 16.41], [4.73, 0.87, 16.52], [1.9, 0.88, 16.55], [3.32, 9.74, 16.77], [4.78, 6.97, 16.88], [1.91, 6.99, 16.92], [5.24, 4.7, 17.87], [1.43, 4.74, 17.9], [0.01, 2.04, 18.02], [5.21, 10.8, 18.22], [1.38, 10.83, 18.27], [3.33, 3.85, 18.32], [6.61, 9.34, 18.61], [1.99, 1.09, 18.75], [4.71, 1.07, 18.69], [1.29, 6.58, 18.9], [5.26, 6.55, 18.83], [3.28, 10.09, 18.88], [0.03, 3.84, 19.15], [4.68, 8.55, 19.18], [1.85, 8.55, 19.25], [4.65, 6.58, 20.81], [4.78, 2.97, 19.57], [1.92, 2.97, 19.6], [4.16, 5.37, 31.46], [4.15, 2.11, 31.0], [2.51, 4.17, 29.21], [2.5, 0.97, 28.68], [4.16, 2.84, 26.73], [2.5, 5.51, 26.27], [2.65, 1.5, 24.28], [4.25, 4.24, 23.88], [2.84, 5.81, 21.55], [1.57, 2.67, 21.61], [5.82, 11.21, 31.46], [5.82, 7.95, 31.0], [4.17, 10.01, 29.21], [4.16, 6.8, 28.68], [5.82, 8.68, 26.73], [4.16, 11.35, 26.27], [4.03, 7.36, 24.27], [5.65, 10.06, 23.86], [3.58, 11.55, 21.5], [4.94, 8.67, 21.27], [0.84, 5.37, 31.46], [0.83, 2.11, 31.0], [5.83, 4.17, 29.21], [5.82, 0.97, 28.68], [0.84, 2.84, 26.73], [5.83, 5.51, 26.27], [5.95, 1.48, 24.27], [1.0, 4.25, 24.01], [6.28, 5.56, 21.6], [5.09, 2.52, 21.52], [2.5, 11.21, 31.46], [2.49, 7.95, 31.0], [0.85, 10.01, 29.21], [0.84, 6.8, 28.68], [2.5, 8.68, 26.73], [0.84, 11.35, 26.27], [0.73, 7.33, 24.2], [2.33, 10.08, 23.91], [0.36, 11.53, 21.56], [1.62, 8.64, 21.33]], "largest_force_eV_per_A": 0.051}, "notes_on_the_results": {"warnings": ["The joined cell has rearranged, moving an atom of O in Nb₄O₅ by 2.0 Å, and another search could end elsewhere.", "The crystals have begun to react or mix, and the values include that. These atoms have lost at least half of their shortest bonds to their own crystal, and are bonded to the other: 1 O of Nb₄O₅ (from Nb to Zr).", "Alone, the slab of Nb₄O₅ has rearranged, moving an atom of O by 2.7 Å, much as in the joined cell. Its bare levels are that slab's, and the work is measured against it."]}, "run_times": ["structure search with the learned potential PET-MAD and D3 (130 atoms): 257 s on 16 vCPUs (Intel Xeon).", "r²SCAN+rVV10 relaxation of a slab in our DFT code, 3 runs (40 to 130 atoms): 64 to 1,562 s each on 16 vCPUs (AMD EPYC).", "r²SCAN+rVV10 single point of a slab in our DFT code (130 atoms): 153 s on 60 vCPUs (AMD EPYC).", "r²SCAN+rVV10 single point of a slab in our DFT code, 2 runs (40 to 90 atoms): 33 to 223 s each on 16 vCPUs (AMD EPYC)."]}